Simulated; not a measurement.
{"formula": "TiFeCoIn", "space_group": "F-43m", "property": "band gap", "method": {"name": "HSE06, without phonons or spin–orbit coupling", "program": "dft", "known_error": "In our tests HSE06 closed several narrow gaps, of up to 0.3 eV, and an optical one of 0.75 eV. A zero can also be false where the real crystal has a lower symmetry."}, "notes": ["The remaining notes are on the crystal's structure and ground state.", "r²SCAN puts the magnetic metals Cr, Fe and Co too low in energy beside many of their compounds, so one that has been made can seem unstable, most of all where that element is among its competing phases.", "r²SCAN can give a metal moments that are too large, or that the real one lacks, and can choose the wrong order."], "caution": "The crystal's structure or ground state is in some doubt; see the notes after the results.", "structure": {"cell": {"a": 6.125}, "sites": [["Ti", "4a", 0, 0, 0], ["Fe", "4c", 0.25, 0.25, 0.25], ["Co", "4d", 0.75, 0.75, 0.75], ["In", "4b", 0.5, 0.5, 0.5]], "relaxed_in": "r²SCAN", "starting_structure": "a calculated one from the Open Quantum Materials Database"}, "values": {"band_gap_eV": 0.0}, "ground_state": {"method": "r²SCAN", "program": "dft", "energy_above_hull_meV_per_atom": 152, "band_gap_eV": 0.0, "magnetic_order": "antiferromagnetic"}, "notes_on_the_results": {"notes": ["The remaining notes are on the crystal's structure and ground state.", "In its magnetic order, a distortion strains the crystal by up to 1.9%, which is averaged out in the structure that is given."]}, "run_times": {"this_property": ["HSE06 single point with band energies (8 atoms, 180 k-points, bands at 4 k-points, spin-polarised): 10 min on 16 vCPUs (AMD EPYC).", "HSE06 single point (8 atoms, 180 k-points, spin-polarised): 2.3 min on 16 vCPUs (AMD EPYC).", "Together these used 3.3 vCPU-hours."]}}